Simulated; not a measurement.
{"formula": "C12H4Cl8CrN2", "space_group": "C2/c", "property": "Bader charges", "method": {"name": "r²SCAN+rVV10, with Bader's analysis of the density", "program": "our DFT code", "known_error": "In our tests on over 100 crystals, our DFT code's and VASP's mean charges of an element differed by 0.01 e in the median, and by about 0.3 e at most, in perchlorates, where our DFT code's match a calculation with all the electrons."}, "notes": ["Sites are numbered by element in the order of the structure's list, and are given only where an element's atoms differ by 0.05 e or more.", "A Bader charge is not an oxidation state: in a salt it's usually smaller, and in an alloy it also counts how the atoms share the space.", "Our own script averages the atoms' charges, and gives any maximum of the density on a bond between two like atoms of a non-metal or metalloid to those atoms."], "caution": "The crystal's structure or ground state is in some doubt; see the notes after the results.", "structure": {"cell": {"a": 14.111, "b": 8.542, "c": 14.307, "beta": 96.96}, "sites": [["Cr", "4e", 0, 0.1995, 0.25], ["C", "8f", 0.0062, 0.2679, 0.8989], ["C", "8f", 0.0314, 0.4165, 0.8724], ["C", "8f", 0.0322, 0.4555, 0.1273], ["C", "8f", 0.0837, 0.2457, 0.5724], ["C", "8f", 0.1211, 0.4839, 0.0942], ["C", "8f", 0.1475, 0.3686, 0.5677], ["N", "8f", 0.0133, 0.3128, 0.1607], ["H", "8f", 0.0551, 0.1709, 0.8959], ["H", "8f", 0.2172, 0.3505, 0.5453], ["Cl", "8f", 0.1182, 0.0608, 0.5427], ["Cl", "8f", 0.1286, 0.065, 0.2836], ["Cl", "8f", 0.1422, 0.4474, 0.8373], ["Cl", "8f", 0.199, 0.3306, 0.0918]], "relaxed_in": "r²SCAN+rVV10", "starting_structure": "a measured one from the Crystallography Open Database"}, "values": {"mean_charges_e": {"Cr": 1.79, "C": 0.17, "N": -1.06, "H": 0.12, "Cl": -0.27}, "charges_of_unlike_sites_e": {"C1": 0.07, "C2": 0.08, "C3": 0.59, "C4": 0.08, "C5": 0.09, "C6": 0.08, "Cl1": -0.2, "Cl2": -0.51, "Cl3": -0.19, "Cl4": -0.18}, "mean_basin_volumes_Å3": {"Cr": 8.8, "C": 9.6, "N": 15.3, "H": 6.1, "Cl": 30.0}}, "ground_state": {"method": "r²SCAN+rVV10", "program": "our DFT code", "energy_above_hull_meV_per_atom": 308, "magnetic_order": "none"}, "notes_on_the_results": {"notes": ["The basins leave out 2% of the cell, where the density is under 0.001 electrons per bohr³.", "The remaining notes are on the crystal's structure and ground state.", "In our tests on crystals of molecules, so narrow a gap in r²SCAN+rVV10 was typically 25 to 40% narrower than HSE06's."]}, "run_times": {"this_property": ["Our DFT code, r²SCAN+rVV10 single point with Bader charges (54 atoms, 50 k-points): 40 s on 16 vCPUs (Intel Xeon)."]}}